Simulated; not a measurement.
{"material": "amorphous Al₆₂Zr₂₄Hf₁₄ oxide", "family": "amorphous high-κ oxides", "design": {"base": "Al", "second": "Zr", "second_percent": 24, "third": "Hf", "third_percent": 14, "fourth": null, "fourth_percent": 0, "nitrogen": 0}, "nominal_atomic_percent": {"Al": 23.05, "Hf": 5.2, "O": 62.83, "Zr": 8.92}, "method": "The learned potential PET-MAD-S 1.6 cooled 6 melts of about 100 atoms (starting temperature 3300 to 4000 K) at 73 to 87 K/ps, with its pressure corrected to DFT's, to 45% of their starting temperature, and then to 300 K in a few ps. r²SCAN+rVV10 then relaxed each glass's atoms and volume at 0 K. Springs kept the hot anions from pairing. So fast a quench leaves more disorder than a real glass has, and the composition may really crystallise or unmix. VASP then calculated the cells in r²SCAN+rVV10 at one k-point, without spin. A cell counts as relaxed if no force is over 0.15 eV/Å. A learned potential proposes how the ions follow a strain or a field, and directions in which it slides are pinned. That can leave one cell's modulus a fifth too high. The moduli are Voigt's averages, an upper bound. Neighbours are counted within 1.32 times the cation's usual distance to its three nearest anions, and their means are over the cations. The mean bond length averages each kind of bond's median. The formation energy is from the elements' crystals and molecules, whose runs had their own cutoff and k-meshes, with no correction. The electrons' responses are plain r²SCAN's. The spectrum is of independent electrons on a finer mesh, with the empty bands raised by HSE06's shift. Tauc's line is fitted where α is 30,000 to 200,000 per cm, and no gap is given where it ends well below the cells' lowest transitions. The index is at 633 nm, from ε∞ in a finite field, with that spectrum's dispersion.", "check_against_measurements": {"summary": "Against measurements on dense films and bulk glasses of oxides and oxynitrides, this method's mean error, and its root-mean-square error in a change, were: density 1% low and 5% (45 cases); Young's modulus 18% low and 21% (29 cases); index 1% high and 3% (34 cases); dielectric constant κ 3% low and 37% (76 cases); Tauc gap 13% low and 23% (31 cases, and 1 with no value). Over amorphous materials of all sorts, they were 1% high and 2% for 50 bond lengths, and 1% high and 13% for 53 coordination numbers. No formation energy or thermal conductivity was compared.", "properties": {"density": {"bar": "met", "least_change_taken_as_resolved": "12%"}, "Young's modulus": {"bar": "missed, with an error in a change of 21% (23% among films), against a bar of 11% and 64% for predicting no change", "least_change_taken_as_resolved": "26%"}, "refractive index": {"bar": "missed, with an error in a change of 4.1% among films, against a bar of 3.5% and 19% for predicting no change", "least_change_taken_as_resolved": "7%"}, "dielectric constant κ": {"bar": "missed, with an error in a change of 37% (45% among films), against a bar of 15% and 90% for predicting no change", "least_change_taken_as_resolved": "57%"}, "Tauc gap": {"bar": "missed, with an error in a change of 23%, against a bar of 9% and 39% for predicting no change", "least_change_taken_as_resolved": "26%"}, "mean bond length": {"bar": "missed, with an error in a change of 2.7% among films, against a bar of 2% and 22% for predicting no change", "least_change_taken_as_resolved": "4%"}, "mean coordination number": {"bar": "missed, with an error in a change of 13% (15% among films), against a bar of 10% and 69% for predicting no change", "least_change_taken_as_resolved": "17%"}}}, "density_g_per_cm3": {"mean": 4.995, "standard_error": 0.065, "cells": 6}, "youngs_modulus_gpa": {"mean": 147.13, "standard_error": 7.289, "cells": 6}, "refractive_index": {"mean": 1.903, "standard_error": 0.008, "cells": 4}, "static_dielectric_constant": {"mean": 14.754, "standard_error": 0.848, "cells": 4}, "tauc_gap_ev": {"mean": 5.483, "standard_error": 0.033, "cells": 4}, "mean_coordination": {"mean": 5.374, "standard_error": 0.051, "cells": 6}, "mean_bond_length_angstrom": {"mean": 1.957, "standard_error": 0.005, "cells": 6}, "formation_energy_ev_per_atom": {"mean": -3.406, "standard_error": 0.009, "cells": 6}, "reuss_lower_bound_on_youngs_modulus_gpa": 120.411, "neighbours": {"Al": {"O": {"number": 4.761, "median_distance_angstrom": 1.821}}, "Hf": {"O": {"number": 6.29, "median_distance_angstrom": 2.113}}, "O": {"Al": {"number": 1.752, "median_distance_angstrom": 1.821}, "Hf": {"number": 0.52, "median_distance_angstrom": 2.113}, "Zr": {"number": 0.909, "median_distance_angstrom": 2.131}}, "Zr": {"O": {"number": 6.434, "median_distance_angstrom": 2.131}}}, "spectrum": {"note": "Near and below the gap it includes the defect states that so fast a quench leaves.", "photon_energy_ev": [4.5, 5.0, 5.5, 6.0, 6.5, 7.0, 7.5, 8.0, 8.5], "epsilon_2": [0.0, 0.0, 0.03, 0.256, 0.946, 1.777, 2.711, 3.254, 3.565]}, "notes_on_the_results": {"remarks": ["HSE06's highest filled and lowest empty levels at Γ, which may be a defect's, lie 5.45, 5.35, 5.19, 5.42 eV apart in the cells. It puts the six levels on each side of the gap 1.19 eV further apart, on average, than r²SCAN does.", "Tauc's line is fitted to the cells' mean r²SCAN spectrum of independent electrons, raised by that much, where α is 30,000 to 200,000 cm⁻¹. α first reaches 10,000 cm⁻¹ at 5.70 eV and 100,000 cm⁻¹ at 6.35 eV.", "The cells' own indices are 1.919, 1.881, 1.901, 1.912, and those cells' mean density is 4.942 g/cm³."]}, "run_times": ["melt and quench on the learned potential PET-MAD-S 1.6 (with VASP's single points, to correct its pressure), 6 runs (97 to 102 atoms): 9,178 to 10,288 s each on 4 vCPUs (AMD EPYC).", "r²SCAN+rVV10 relaxation in VASP, 6 runs (97 to 102 atoms): 210 to 543 s each on 16 vCPUs (AMD EPYC, Intel Xeon).", "r²SCAN response to a field in VASP, 4 runs (97 to 102 atoms): 740 to 2,430 s each on 16 vCPUs (AMD EPYC, Intel Xeon).", "r²SCAN+rVV10 force constants in VASP, 4 runs (97 to 102 atoms): 449 to 841 s each on 16 vCPUs (AMD EPYC, Intel Xeon).", "r²SCAN+rVV10 elastic constants in VASP, 6 runs (97 to 102 atoms): 661 to 1,125 s each on 16 vCPUs (AMD EPYC, Intel Xeon).", "HSE06 levels in VASP, 4 runs (97 to 102 atoms): 191 to 269 s each on 16 vCPUs (AMD EPYC).", "r²SCAN optical spectrum in VASP, 4 runs (97 to 102 atoms): 699 to 890 s each on 16 vCPUs (AMD EPYC)."]}